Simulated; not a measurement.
{"material": "monolayer InSe on TaSe₂", "family": "contacts to monolayer semiconductors", "design": {"channel": "InSe", "contact": "TaSe2", "face": null}, "system": "monolayer InSe on TaSe₂", "channel": "InSe", "contact": "TaSe₂", "contact_structure": "2H", "contact_face": "(0001)", "method": "One unstrained sheet on a slab of the contact, relaxed in r²SCAN+rVV10 by our DFT code, with 0.1 eV of Gaussian smearing, from a structure that the learned potential PET-MAD had chosen and relaxed. The free sheet's HSE06 band edges, with spin–orbit shifts from r²SCAN in VASP, are placed by the electrostatic potential at the sheet's innermost atoms. The values are the cells' weighted mean.", "check_against_measurements": {"summary": "Against published spectra of 18 monolayers on clean conductors (such as those of Bruix et al.), hole barriers were 0.20 eV off (root mean square, and 0.64 at worst), and the change from one channel to another 0.13 eV off, while three monolayer transistors' electron barriers (Xing et al. and Liu et al.) were 0.16 to 0.63 eV under the calculated ones. The change from one contact to another is much less sure: in those spectra it was 0.23 eV off, no better than predicting no change (0.20), and in devices, mostly of thicker flakes that were calculated as one sheet, it was 0.34 eV off against 0.42, a gain that rests on one laboratory's series, with only 5 of 14 large calculated changes measured at half their size or more. One more measured contact gave no result, as its relaxation didn't settle. A later comparison, with one spectrum each of MoSSe, WSSe, PtTe₂, phosphorene, arsenene and PbI₂ (such as that of Sakano et al.), was worse: their hole barriers were 0.38 eV off (0.73 for phosphorene), and a change of channel 0.41 eV, against 0.73 for predicting none. Beyond those, only the dichalcogenides of Mo and W, PtSe₂, InSe and GaSe were compared. The other properties, the metallic compounds and most of the other contacts weren't.", "properties": {"electron barrier": {"bar": "missed, with an error of 0.23 eV in a change of contact in spectra, against 0.20 for predicting no change, though it met the bar in devices and, over all the spectra, for a change of channel", "least_change_taken_as_resolved": "0.45 eV"}, "hole barrier": {"bar": "missed, with an error of 0.23 eV in a change of contact in spectra, against 0.20 for predicting no change, though it met the bar in devices and, over all the spectra, for a change of channel", "least_change_taken_as_resolved": "0.45 eV"}}, "failed": {"a barrier's change between two contacts, against spectra": "an error in a change of 0.23 eV, against a bar of 0.40 and 0.20 for predicting no change, though it beat that against devices"}}, "limits": "This is an ideal, clean and static contact to an undoped sheet, unlike a metal that is evaporated straight onto one. The free sheet's edges are moved rigidly, which leaves out the contact's screening of the gap and the mixing of their states. Barriers read from transistors can be far lower. Only pure Fe, Co and Ni have spin, and no charge density wave is looked for, though a contact's free top layer can relax into one. The sheet can shift one thin slab's work function by up to about 0.3 eV.", "definitions": "The electron barrier is the sheet's conduction edge less the Fermi level, and the hole barrier the Fermi level less its valence edge. The spacing is between the two facing planes of atoms. The work of separation parts the two without letting either relax.", "free_sheet": {"structure": "GaSe type", "lattice_A": [4.007, 4.007], "ionisation_energy_eV": 6.473, "electron_affinity_eV": 4.061}, "values": {"electron_barrier_eV": 1.399, "hole_barrier_eV": 1.013, "work_function_of_slab_underside_eV": 5.618, "vacuum_level_change_on_adding_sheet_eV": -0.153, "rigid_work_of_separation_J_per_m2": 0.245, "spacing_between_outer_planes_A": 3.414}, "cells": [{"contact_thickness": "2 layers", "contact_strains": [0.0054, 0.0054], "area_A2": 41.72, "weight": 0.863, "values": {"electron_barrier_eV": 1.429, "hole_barrier_eV": 0.983, "work_function_of_slab_underside_eV": 5.634, "vacuum_level_change_on_adding_sheet_eV": -0.14, "rigid_work_of_separation_J_per_m2": 0.242, "spacing_between_outer_planes_A": 3.42}, "largest_force_eV_per_A": 0.04, "structure_from_learned_potential": {"cell_A": [[0.0, 6.941, 0.0], [-6.011, -3.47, 0.0], [0.0, 0.0, 32.551]], "symbols": ["In", "In", "Se", "Se", "In", "In", "Se", "Se", "In", "In", "Se", "Se", "Se", "Se", "Se", "Se", "Ta", "Ta", "Ta", "Ta", "Se", "Se", "Se", "Se", "Se", "Se", "Se", "Se", "Ta", "Ta", "Ta", "Ta", "Se", "Se", "Se", "Se"], "positions_A": [[-4.799, -0.23, 24.255], [-4.805, -0.237, 21.456], [-4.785, 2.079, 25.551], [-4.797, 2.07, 20.167], [-0.775, -0.23, 24.265], [-0.769, -0.235, 21.468], [-0.786, 2.084, 25.551], [-0.78, 2.063, 20.163], [-2.787, 3.227, 24.243], [-2.785, 3.214, 21.44], [-2.789, 5.545, 25.527], [-2.782, 5.554, 20.21], [0.134, 3.482, 16.812], [-2.868, 1.747, 16.814], [0.125, 0.018, 16.815], [-2.875, -1.731, 16.742], [-0.871, 1.746, 15.154], [-3.898, 0.048, 15.14], [-0.824, 5.218, 15.139], [-3.906, 3.439, 15.139], [0.126, 3.474, 13.486], [-2.866, 1.748, 13.487], [0.122, 0.023, 13.484], [-2.873, -1.725, 13.516], [-5.009, -1.735, 10.303], [-2.004, 0.0, 10.303], [-5.009, 1.735, 10.303], [-2.004, 3.47, 10.303], [-1.002, 1.735, 8.66], [-4.007, 0.0, 8.66], [-1.002, 5.205, 8.66], [-4.007, 3.47, 8.66], [-5.009, -1.735, 7.0], [-2.004, 0.0, 7.0], [-5.009, 1.735, 7.0], [-2.004, 3.47, 7.0]]}, "structure_after_dft": {"cell_A": [[0.0, 6.941, 0.0], [-6.011, -3.47, 0.0], [0.0, 0.0, 32.551]], "symbols": ["In", "In", "Se", "Se", "In", "In", "Se", "Se", "In", "In", "Se", "Se", "Se", "Se", "Se", "Se", "Ta", "Ta", "Ta", "Ta", "Se", "Se", "Se", "Se", "Se", "Se", "Se", "Se", "Ta", "Ta", "Ta", "Ta", "Se", "Se", "Se", "Se"], "positions_A": [[-4.801, -0.236, 24.236], [-4.805, -0.236, 21.45], [-4.788, 2.07, 25.524], [-4.796, 2.068, 20.155], [-0.772, -0.239, 24.243], [-0.769, -0.239, 21.46], [-0.786, 2.073, 25.52], [-0.785, 2.062, 20.163], [-2.789, 3.216, 24.232], [-2.79, 3.211, 21.444], [-2.789, 5.539, 25.491], [-2.784, 5.546, 20.209], [0.063, 3.465, 16.783], [-2.914, 1.74, 16.782], [0.057, 0.024, 16.786], [-2.937, -1.735, 16.674], [-0.926, 1.742, 15.106], [-3.986, 0.083, 15.099], [-0.838, 5.214, 15.1], [-3.991, 3.396, 15.1], [0.058, 3.46, 13.431], [-2.914, 1.742, 13.434], [0.057, 0.025, 13.43], [-2.937, -1.73, 13.507], [-5.009, -1.735, 10.36], [-2.004, 0.0, 10.36], [-5.009, 1.735, 10.36], [-2.004, 3.47, 10.36], [-1.002, 1.735, 8.711], [-4.007, 0.0, 8.711], [-1.002, 5.205, 8.711], [-4.007, 3.47, 8.711], [-5.009, -1.735, 7.05], [-2.004, 0.0, 7.05], [-5.009, 1.735, 7.05], [-2.004, 3.47, 7.05]]}}, {"contact_thickness": "2 layers", "contact_strains": [-0.034, -0.034], "area_A2": 125.15, "weight": 0.137, "values": {"electron_barrier_eV": 1.212, "hole_barrier_eV": 1.2, "work_function_of_slab_underside_eV": 5.514, "vacuum_level_change_on_adding_sheet_eV": -0.238, "rigid_work_of_separation_J_per_m2": 0.263, "spacing_between_outer_planes_A": 3.378}, "largest_force_eV_per_A": 0.034, "structure_from_learned_potential": {"cell_A": [[12.021, 0.0, 0.0], [-6.011, 10.411, 0.0], [0.0, 0.0, 32.756]], "symbols": ["In", "In", "Se", "Se", "In", "In", "Se", "Se", "In", "In", "Se", "Se", "In", "In", "Se", "Se", "In", "In", "Se", "Se", "In", "In", "Se", "Se", "In", "In", "Se", "Se", "In", "In", "Se", "Se", "In", "In", "Se", "Se", "Se", "Se", "Se", "Se", "Se", "Se", "Se", "Se", "Se", "Se", "Se", "Se", "Se", "Ta", "Ta", "Ta", "Ta", "Ta", "Ta", "Ta", "Ta", "Ta", "Ta", "Ta", "Ta", "Ta", "Se", "Se", "Se", "Se", "Se", "Se", "Se", "Se", "Se", "Se", "Se", "Se", "Se", "Se", "Se", "Se", "Se", "Se", "Se", "Se", "Se", "Se", "Se", "Se", "Se", "Se", "Ta", "Ta", "Ta", "Ta", "Ta", "Ta", "Ta", "Ta", "Ta", "Ta", "Ta", "Ta", "Ta", "Se", "Se", "Se", "Se", "Se", "Se", "Se", "Se", "Se", "Se", "Se", "Se", "Se"], "positions_A": [[4.293, 9.499, 24.442], [4.295, 9.487, 21.638], [4.292, 11.809, 25.739], [4.301, 11.804, 20.378], [2.291, 12.973, 24.455], [2.298, 12.959, 21.656], [2.291, 15.288, 25.741], [2.316, 15.277, 20.387], [0.295, 16.45, 24.445], [0.307, 16.449, 21.643], [0.288, 18.763, 25.734], [0.295, 18.758, 20.356], [8.299, 9.513, 24.444], [8.299, 9.51, 21.641], [8.297, 11.822, 25.74], [8.292, 11.834, 20.38], [6.29, 12.98, 24.46], [6.292, 12.976, 21.66], [6.298, 15.29, 25.756], [6.302, 15.288, 20.38], [4.298, 16.449, 24.465], [4.305, 16.442, 21.666], [4.283, 18.765, 25.747], [4.288, 18.75, 20.379], [12.304, 9.5, 24.464], [12.3, 9.486, 21.665], [12.303, 11.821, 25.738], [12.299, 11.805, 20.406], [10.299, 12.983, 24.456], [10.298, 12.986, 21.656], [10.313, 15.298, 25.741], [10.312, 15.304, 20.385], [8.299, 16.446, 24.463], [8.301, 16.442, 21.663], [8.303, 18.761, 25.746], [8.289, 18.745, 20.378], [-0.011, 0.001, 17.004], [3.246, 0.795, 16.975], [0.918, 3.194, 17.0], [-1.402, 5.604, 17.005], [-3.705, 8.004, 17.002], [6.468, 1.606, 16.935], [4.157, 3.98, 16.964], [1.846, 6.398, 17.006], [-0.456, 8.819, 16.986], [9.684, 2.41, 16.976], [7.372, 4.794, 16.965], [5.072, 7.193, 16.995], [2.765, 9.621, 16.983], [1.376, 1.328, 15.29], [4.607, 2.126, 15.246], [2.293, 4.534, 15.286], [-0.008, 6.933, 15.298], [-2.32, 9.328, 15.283], [7.855, 2.941, 15.247], [5.527, 5.34, 15.267], [3.221, 7.736, 15.293], [0.921, 10.131, 15.26], [-0.931, 3.74, 15.29], [-3.244, 6.138, 15.288], [6.46, 8.538, 15.302], [10.169, 0.534, 15.283], [-0.005, -0.007, 13.59], [3.215, 0.784, 13.574], [0.914, 3.198, 13.589], [-1.394, 5.606, 13.591], [-3.717, 8.005, 13.59], [6.466, 1.595, 13.556], [4.14, 4.008, 13.568], [1.837, 6.406, 13.591], [-0.474, 8.794, 13.58], [9.716, 2.402, 13.574], [7.387, 4.818, 13.569], [5.073, 7.218, 13.586], [2.777, 9.604, 13.578], [-0.462, 1.869, 10.405], [2.774, 2.669, 10.405], [0.462, 5.072, 10.405], [-1.849, 7.474, 10.405], [-4.161, 9.877, 10.405], [6.011, 3.47, 10.405], [3.699, 5.873, 10.405], [1.387, 8.275, 10.405], [5.086, 0.267, 10.405], [9.247, 4.271, 10.405], [6.935, 6.674, 10.405], [4.624, 9.076, 10.405], [8.322, 1.068, 10.405], [1.387, 1.335, 8.709], [4.624, 2.136, 8.709], [2.312, 4.538, 8.709], [0.0, 6.941, 8.709], [-2.312, 9.343, 8.709], [7.86, 2.936, 8.709], [5.548, 5.339, 8.709], [3.236, 7.741, 8.709], [0.925, 10.144, 8.709], [-0.925, 3.737, 8.709], [-3.236, 6.14, 8.709], [6.473, 8.542, 8.709], [10.172, 0.534, 8.709], [-0.462, 1.869, 7.0], [2.774, 2.669, 7.0], [0.462, 5.072, 7.0], [-1.849, 7.474, 7.0], [-4.161, 9.877, 7.0], [6.011, 3.47, 7.0], [3.699, 5.873, 7.0], [1.387, 8.275, 7.0], [5.086, 0.267, 7.0], [9.247, 4.271, 7.0], [6.935, 6.674, 7.0], [4.624, 9.076, 7.0], [8.322, 1.068, 7.0]]}, "structure_after_dft": {"cell_A": [[12.021, 0.0, 0.0], [-6.011, 10.411, 0.0], [0.0, 0.0, 32.756]], "symbols": ["In", "In", "Se", "Se", "In", "In", "Se", "Se", "In", "In", "Se", "Se", "In", "In", "Se", "Se", "In", "In", "Se", "Se", "In", "In", "Se", "Se", "In", "In", "Se", "Se", "In", "In", "Se", "Se", "In", "In", "Se", "Se", "Se", "Se", "Se", "Se", "Se", "Se", "Se", "Se", "Se", "Se", "Se", "Se", "Se", "Ta", "Ta", "Ta", "Ta", "Ta", "Ta", "Ta", "Ta", "Ta", "Ta", "Ta", "Ta", "Ta", "Se", "Se", "Se", "Se", "Se", "Se", "Se", "Se", "Se", "Se", "Se", "Se", "Se", "Se", "Se", "Se", "Se", "Se", "Se", "Se", "Se", "Se", "Se", "Se", "Se", "Se", "Ta", "Ta", "Ta", "Ta", "Ta", "Ta", "Ta", "Ta", "Ta", "Ta", "Ta", "Ta", "Ta", "Se", "Se", "Se", "Se", "Se", "Se", "Se", "Se", "Se", "Se", "Se", "Se", "Se"], "positions_A": [[4.29, 9.49, 24.402], [4.29, 9.48, 21.615], [4.288, 11.803, 25.681], [4.292, 11.793, 20.347], [2.289, 12.966, 24.405], [2.293, 12.959, 21.62], [2.29, 15.28, 25.68], [2.31, 15.275, 20.351], [0.294, 16.444, 24.4], [0.304, 16.449, 21.612], [0.286, 18.754, 25.682], [0.29, 18.758, 20.328], [8.295, 9.507, 24.404], [8.288, 9.511, 21.618], [8.294, 11.819, 25.682], [8.282, 11.83, 20.347], [6.286, 12.974, 24.411], [6.281, 12.975, 21.626], [6.296, 15.283, 25.694], [6.297, 15.284, 20.342], [4.297, 16.442, 24.415], [4.301, 16.439, 21.631], [4.284, 18.758, 25.686], [4.275, 18.75, 20.351], [12.303, 9.493, 24.411], [12.296, 9.484, 21.627], [12.3, 11.814, 25.673], [12.292, 11.805, 20.371], [10.295, 12.977, 24.405], [10.288, 12.984, 21.621], [10.31, 15.29, 25.678], [10.31, 15.304, 20.352], [8.296, 16.438, 24.412], [8.295, 16.44, 21.627], [8.298, 18.752, 25.687], [8.287, 18.744, 20.342], [0.012, 0.003, 16.972], [3.258, 0.756, 16.967], [0.932, 3.202, 16.971], [-1.384, 5.627, 17.056], [-3.694, 8.004, 16.978], [6.515, 1.615, 16.867], [4.15, 3.961, 16.906], [1.83, 6.41, 17.058], [-0.438, 8.802, 17.03], [9.735, 2.436, 16.96], [7.361, 4.835, 16.907], [5.05, 7.229, 16.992], [2.783, 9.631, 16.946], [1.409, 1.369, 15.283], [4.598, 2.052, 15.232], [2.266, 4.634, 15.277], [-0.005, 6.942, 15.286], [-2.22, 9.276, 15.272], [7.946, 2.997, 15.232], [5.46, 5.413, 15.256], [3.135, 7.67, 15.282], [0.888, 10.051, 15.248], [-0.919, 3.865, 15.28], [-3.136, 6.138, 15.274], [6.504, 8.515, 15.292], [10.175, 0.546, 15.277], [0.016, -0.004, 13.608], [3.227, 0.747, 13.555], [0.932, 3.203, 13.598], [-1.374, 5.626, 13.513], [-3.706, 8.006, 13.591], [6.512, 1.604, 13.586], [4.138, 3.986, 13.595], [1.826, 6.416, 13.515], [-0.454, 8.779, 13.51], [9.766, 2.423, 13.563], [7.373, 4.854, 13.592], [5.053, 7.252, 13.569], [2.796, 9.618, 13.595], [-0.462, 1.869, 10.447], [2.774, 2.669, 10.447], [0.462, 5.072, 10.447], [-1.849, 7.474, 10.447], [-4.161, 9.877, 10.447], [6.011, 3.47, 10.447], [3.699, 5.873, 10.447], [1.387, 8.275, 10.447], [5.086, 0.267, 10.447], [9.247, 4.271, 10.447], [6.935, 6.674, 10.447], [4.624, 9.076, 10.447], [8.322, 1.068, 10.447], [1.387, 1.335, 8.754], [4.624, 2.136, 8.754], [2.312, 4.538, 8.754], [0.0, 6.941, 8.754], [-2.312, 9.343, 8.754], [7.86, 2.936, 8.754], [5.548, 5.339, 8.754], [3.236, 7.741, 8.754], [0.925, 10.144, 8.754], [-0.925, 3.737, 8.754], [-3.236, 6.14, 8.754], [6.473, 8.542, 8.754], [10.172, 0.534, 8.754], [-0.462, 1.869, 7.049], [2.774, 2.669, 7.049], [0.462, 5.072, 7.049], [-1.849, 7.474, 7.049], [-4.161, 9.877, 7.049], [6.011, 3.47, 7.049], [3.699, 5.873, 7.049], [1.387, 8.275, 7.049], [5.086, 0.267, 7.049], [9.247, 4.271, 7.049], [6.935, 6.674, 7.049], [4.624, 9.076, 7.049], [8.322, 1.068, 7.049]]}}], "notes_on_the_results": {"notes": ["in the first cell, the contact's top layer has distorted, by up to 0.10 Å, as in a charge density wave that fits this cell or by the sheet's pull, while the slab's bottom was held flat, so the barriers and the step in the vacuum level include any change that this makes in the contact", "in the second cell, the contact's top layer has distorted, by up to 0.13 Å, as in a charge density wave that fits this cell or by the sheet's pull, while the slab's bottom was held flat, so the barriers and the step in the vacuum level include any change that this makes in the contact"]}, "run_times": ["starting structure from the learned potential PET-MAD, 2 runs (36 to 114 atoms): 22 to 48 s each on 16 vCPUs (AMD EPYC, Intel Xeon).", "r²SCAN+rVV10 relaxation in our DFT code (36 atoms): 186 s on 16 vCPUs (AMD EPYC).", "r²SCAN+rVV10 single point in our DFT code (36 atoms): 102 s on 16 vCPUs (AMD EPYC).", "r²SCAN+rVV10 single points on the whole and its two parts in our DFT code (36 atoms): 74 s on 16 vCPUs (AMD EPYC).", "r²SCAN+rVV10 relaxation in our DFT code (114 atoms): 1,828 s on 60 vCPUs (AMD EPYC).", "r²SCAN+rVV10 single point in our DFT code (114 atoms): 402 s on 60 vCPUs (Intel Xeon).", "r²SCAN+rVV10 single points on the whole and its two parts in our DFT code (114 atoms): 440 s on 60 vCPUs (Intel Xeon)."]}